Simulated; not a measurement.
{"formula": "Ba2Mg3In4Ga", "space_group": "P-4m2", "property": "Bader charges", "method": {"name": "r²SCAN, with Bader's analysis of the density", "program": "our DFT code", "known_error": "In our tests on over 100 crystals, our DFT code's and VASP's mean charges of an element differed by 0.01 e in the median, and by about 0.3 e at most, in perchlorates, where our DFT code's match a calculation with all the electrons."}, "notes": ["Sites are numbered by element in the order of the structure's list, and are given only where an element's atoms differ by 0.05 e or more.", "A Bader charge is not an oxidation state: in a salt it's usually smaller, and in an alloy it also counts how the atoms share the space.", "Our own script averages the atoms' charges, and gives any maximum of the density on a bond between two like atoms of a non-metal or metalloid to those atoms.", "Electrons between the atoms, as in an electride, count as an atom's unless the density has a maximum there."], "values": {"mean_charges_e": {"Ba": 1.19, "Mg": 1.28, "In": -1.42, "Ga": -0.53}, "charges_of_unlike_sites_e": {"Mg1": 1.34, "Mg2": 1.25, "In1": -1.36, "In2": -1.33, "In3": -1.51}, "mean_basin_volumes_Å3": {"Ba": 30.3, "Mg": 10.1, "In": 41.9, "Ga": 27.6}}, "structure": {"cell": {"a": 4.812, "c": 12.36}, "sites": [["Ba", "2g", 0, 0.5, 0.2404], ["Mg", "1a", 0, 0, 0], ["Mg", "2g", 0, 0.5, 0.6373], ["In", "1c", 0.5, 0.5, 0.5], ["In", "1d", 0, 0, 0.5], ["In", "2g", 0, 0.5, 0.8702], ["Ga", "1b", 0.5, 0.5, 0]], "relaxed_in": "r²SCAN", "starting_structure": "a calculated one from the Alexandria database"}, "ground_state": {"method": "r²SCAN", "program": "our DFT code", "energy_above_hull_meV_per_atom": 64, "magnetic_order": "none"}, "run_times": {"this_property": ["Our DFT code, r²SCAN single point with Bader charges (10 atoms, 300 k-points): 35 s on 4 vCPUs (AMD EPYC)."]}}